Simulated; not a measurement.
{"formula": "MgMn6Sn6", "space_group": "P6/mmm", "property": "Bader charges", "method": {"name": "r²SCAN, with Bader's analysis of the density", "program": "our DFT code", "known_error": "In our tests on over 100 crystals, our DFT code's and VASP's mean charges of an element differed by 0.01 e in the median, and by about 0.3 e at most, in perchlorates, where our DFT code's match a calculation with all the electrons."}, "notes": ["Sites are numbered by element in the order of the structure's list, and are given only where an element's atoms differ by 0.05 e or more.", "A range is over the atoms of one site, which the magnetic order or its distortion makes unlike.", "A Bader charge is not an oxidation state: in a salt it's usually smaller, and in an alloy it also counts how the atoms share the space.", "Our own script averages the atoms' charges, and gives any maximum of the density on a bond between two like atoms of a non-metal or metalloid to those atoms.", "Electrons between the atoms, as in an electride, count as an atom's unless the density has a maximum there.", "The values leave out spin–orbit coupling.", "The remaining notes are on the crystal's structure and ground state.", "r²SCAN puts grey tin, the reference for Sn, about 0.1 eV per atom too far below white tin, the metal (against the real difference in Mehl et al., arXiv:2010.07168). So a metal's formation energy can be about 0.1 eV too high for each Sn atom, as our fit to measured intermetallics also finds, with a wide scatter. That changes its energy above the hull only where elemental Sn is a competing phase.", "r²SCAN can give a metal moments that are too large, or that the real one lacks, and can choose the wrong order.", "r²SCAN's large moments on Mn made several metals' volumes over 5% too large in our tests."], "caution": "The crystal's structure or ground state is in some doubt; see the notes after the results.", "structure": {"cell": {"a": 5.631, "c": 9.034}, "sites": [["Mg", "1a", 0, 0, 0], ["Mn", "6i", 0.5, 0, 0.2492], ["Sn", "2c", "1/3", "2/3", 0], ["Sn", "2d", "1/3", "2/3", 0.5], ["Sn", "2e", 0, 0, 0.329]], "relaxed_in": "r²SCAN", "starting_structure": "a calculated one from the Materials Project"}, "values": {"mean_charges_e": {"Mg": 1.55, "Mn": 0.29, "Sn": -0.55}, "charges_of_unlike_sites_e": {"Sn1": {"from": -0.86, "to": -0.81}, "Sn2": {"from": -0.28, "to": -0.21}, "Sn3": -0.56}, "mean_basin_volumes_Å3": {"Mg": 7.5, "Mn": 14.2, "Sn": 25.9}}, "ground_state": {"method": "r²SCAN", "program": "our DFT code", "energy_above_hull_meV_per_atom": 25, "magnetic_order": "antiferromagnetic"}, "notes_on_the_results": {"notes": ["The remaining notes are on the crystal's structure and ground state.", "In its magnetic order, a distortion strains the crystal by up to 0.3% and shifts atoms by up to 0.07 Å, which is averaged out in the structure that is given."]}, "run_times": {"this_property": ["Our DFT code, r²SCAN single point with Bader charges (26 atoms, 300 k-points, spin-polarised): 5.8 min on 16 vCPUs (AMD EPYC)."]}}